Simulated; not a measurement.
{"formula": "PbF4", "space_group": "I4/mmm", "property": "Bader charges", "method": {"name": "r²SCAN+rVV10, with Bader's analysis of the density", "program": "our DFT code", "known_error": "In our tests on over 100 crystals, our DFT code's and VASP's mean charges of an element differed by 0.01 e in the median, and by about 0.3 e at most, in perchlorates, where our DFT code's match a calculation with all the electrons."}, "notes": ["Sites are numbered by element in the order of the structure's list, and are given only where an element's atoms differ by 0.05 e or more.", "A Bader charge is not an oxidation state: in a salt it's usually smaller, and in an alloy it also counts how the atoms share the space.", "Our own script averages the atoms' charges, and gives any maximum of the density on a bond between two like atoms of a non-metal or metalloid to those atoms.", "The values leave out spin–orbit coupling.", "The remaining notes are on the crystal's structure and ground state.", "A real form can lie above another if it is made at high pressure or temperature. DFT can also misrank two forms, as r²SCAN puts rutile above anatase, and hcp Co above bcc.", "The gap of a halide in r²SCAN+rVV10 is typically 25 to 35% too narrow, by our tests."], "values": {"mean_charges_e": {"Pb": 2.55, "F": -0.64}, "charges_of_unlike_sites_e": {"F1": -0.68, "F2": -0.59}, "mean_basin_volumes_Å3": {"Pb": 12.9, "F": 14.4}}, "structure": {"cell": {"a": 4.276, "c": 7.72}, "sites": [["Pb", "2a", 0, 0, 0], ["F", "4c", 0, 0.5, 0], ["F", "4e", 0, 0, 0.2555]], "relaxed_in": "r²SCAN+rVV10", "starting_structure": "a measured one from the Crystallography Open Database"}, "ground_state": {"method": "r²SCAN+rVV10", "program": "our DFT code", "energy_above_hull_meV_per_atom": 33, "magnetic_order": "none"}, "notes_on_the_results": {"notes": ["The remaining notes are on the crystal's structure and ground state.", "The crystal lies 33 meV per atom above another structure of this formula, one from OQMD in space group I4_1/amd."]}, "run_times": {"this_property": ["Our DFT code, r²SCAN+rVV10 single point with Bader charges (5 atoms, 600 k-points): 7 s on 4 vCPUs (AMD EPYC)."]}}